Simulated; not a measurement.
{"formula": "Nb12WO33", "space_group": "C2", "property": "infrared spectrum", "method": {"name": "r²SCAN, from the harmonic vibrations at Γ and the Born charges", "program": "dft", "known_error": "In our tests of r²SCAN on 200 measured infrared and Raman lines of 41 crystals, half of the frequencies were within 1.6% and nine in ten within 7%, soft ones worst, but no intensity was compared with a measurement."}, "notes": ["By symmetry, the optical modes are 67A + 68B, seen in both Raman and infrared spectra.", "Only a few kinds of bond are examined in naming a mode's motion, so it may also stretch others.", "The lines are at their harmonic, transverse frequencies. Stability away from Γ wasn't calculated. Intensities are areas, averaged over directions and for a mole of the formula as it's written. A relative one has the largest as 100. Brackets give the direction of the field that is absorbed. Only the main shares of the kinetic energy are given.", "The values leave out spin–orbit coupling.", "The remaining notes are on the crystal's structure and ground state.", "The gap in r²SCAN is typically 20 to 30% too narrow, by our tests."], "values": {"infrared_active_lines": 135, "strongest_line_cm-1": 737, "its_intensity_km_per_mol": 14228, "total_intensity_km_per_mol": 106592, "highest_polar_longitudinal_frequency_cm-1": 1008, "lines": [{"frequency_cm-1": 50, "symmetry": "A (∥ b)", "relative_intensity": 2, "raman_active": true, "kinetic_energy": "Nb 62%, O 26%"}, {"frequency_cm-1": 59, "symmetry": "B (⊥ b)", "relative_intensity": 0, "raman_active": true, "kinetic_energy": "Nb 80%, O 20%"}, {"frequency_cm-1": 60, "symmetry": "A (∥ b)", "relative_intensity": 0, "raman_active": true, "kinetic_energy": "Nb 94%"}, {"frequency_cm-1": 67, "symmetry": "A (∥ b)", "relative_intensity": 0, "raman_active": true, "kinetic_energy": "Nb 82%, O 18%"}, {"frequency_cm-1": 68, "symmetry": "B (⊥ b)", "relative_intensity": 0, "raman_active": true, "kinetic_energy": "Nb 83%, O 16%"}, {"frequency_cm-1": 76, "symmetry": "B (⊥ b)", "relative_intensity": 2, "raman_active": true, "kinetic_energy": "Nb 57%, O 24%, W 19%"}, {"frequency_cm-1": 76, "symmetry": "A (∥ b)", "relative_intensity": 0, "raman_active": true, "kinetic_energy": "Nb 89%"}, {"frequency_cm-1": 80, "symmetry": "B (⊥ b)", "relative_intensity": 1, "raman_active": true, "kinetic_energy": "Nb 74%, O 17%"}, {"frequency_cm-1": 84, "symmetry": "A (∥ b)", "relative_intensity": 0, "raman_active": true, "kinetic_energy": "W 49%, Nb 34%, O 16%"}, {"frequency_cm-1": 87, "symmetry": "B (⊥ b)", "relative_intensity": 0, "raman_active": true, "kinetic_energy": "Nb 81%, O 17%"}, {"frequency_cm-1": 88, "symmetry": "A (∥ b)", "relative_intensity": 0, "raman_active": true, "kinetic_energy": "Nb 68%, O 23%"}, {"frequency_cm-1": 96, "symmetry": "B (⊥ b)", "relative_intensity": 0, "raman_active": true, "kinetic_energy": "O 89%"}, {"frequency_cm-1": 110, "symmetry": "B (⊥ b)", "relative_intensity": 3, "raman_active": true, "kinetic_energy": "Nb 42%, W 37%, O 22%"}, {"frequency_cm-1": 111, "symmetry": "B (⊥ b)", "relative_intensity": 0, "raman_active": true, "kinetic_energy": "Nb 90%"}, {"frequency_cm-1": 115, "symmetry": "A (∥ b)", "relative_intensity": 0, "raman_active": true, "kinetic_energy": "Nb 77%, O 23%"}, {"frequency_cm-1": 117, "symmetry": "A (∥ b)", "relative_intensity": 0, "raman_active": true, "kinetic_energy": "Nb 82%, O 17%"}, {"frequency_cm-1": 117, "symmetry": "B (⊥ b)", "relative_intensity": 0, "raman_active": true, "kinetic_energy": "Nb 81%"}, {"frequency_cm-1": 122, "symmetry": "B (⊥ b)", "relative_intensity": 0, "raman_active": true, "kinetic_energy": "Nb 81%"}, {"frequency_cm-1": 123, "symmetry": "A (∥ b)", "relative_intensity": 0, "raman_active": true, "kinetic_energy": "Nb 84%, O 16%"}, {"frequency_cm-1": 127, "symmetry": "B (⊥ b)", "relative_intensity": 3, "raman_active": true, "kinetic_energy": "Nb 56%, O 25%, W 19%"}, {"frequency_cm-1": 128, "symmetry": "A (∥ b)", "relative_intensity": 0, "raman_active": true, "kinetic_energy": "O 61%, Nb 39%"}, {"frequency_cm-1": 134, "symmetry": "B (⊥ b)", "relative_intensity": 10, "raman_active": true, "kinetic_energy": "O 54%, Nb 35%"}, {"frequency_cm-1": 138, "symmetry": "A (∥ b)", "relative_intensity": 0, "raman_active": true, "kinetic_energy": "O 72%, Nb 28%"}, {"frequency_cm-1": 152, "symmetry": "B (⊥ b)", "relative_intensity": 10, "raman_active": true, "kinetic_energy": "O 64%, Nb 25%"}, {"frequency_cm-1": 156, "symmetry": "A (∥ b)", "relative_intensity": 3, "raman_active": true, "kinetic_energy": "O 59%, Nb 41%"}, {"frequency_cm-1": 158, "symmetry": "A (∥ b)", "relative_intensity": 3, "raman_active": true, "kinetic_energy": "O 80%, Nb 20%"}, {"frequency_cm-1": 162, "symmetry": "A (∥ b)", "relative_intensity": 0, "raman_active": true, "kinetic_energy": "O 56%, Nb 44%"}, {"frequency_cm-1": 168, "symmetry": "B (⊥ b)", "relative_intensity": 9, "raman_active": true, "kinetic_energy": "O 62%, Nb 37%"}, {"frequency_cm-1": 169, "symmetry": "A (∥ b)", "relative_intensity": 0, "raman_active": true, "kinetic_energy": "O 92%"}, {"frequency_cm-1": 182, "symmetry": "B (⊥ b)", "relative_intensity": 18, "raman_active": true, "kinetic_energy": "Nb 53%, O 46%"}, {"frequency_cm-1": 186, "symmetry": "A (∥ b)", "relative_intensity": 19, "raman_active": true, "kinetic_energy": "O 76%, Nb 22%"}, {"frequency_cm-1": 191, "symmetry": "B (⊥ b)", "relative_intensity": 5, "raman_active": true, "kinetic_energy": "O 78%, Nb 22%"}, {"frequency_cm-1": 192, "symmetry": "A (∥ b)", "relative_intensity": 0, "raman_active": true, "kinetic_energy": "O 65%, Nb 35%"}, {"frequency_cm-1": 192, "symmetry": "B (⊥ b)", "relative_intensity": 17, "raman_active": true, "kinetic_energy": "O 70%, Nb 28%"}, {"frequency_cm-1": 197, "symmetry": "B (⊥ b)", "relative_intensity": 8, "raman_active": true, "kinetic_energy": "O 89%"}, {"frequency_cm-1": 200, "symmetry": "B (⊥ b)", "relative_intensity": 7, "raman_active": true, "kinetic_energy": "O 71%, Nb 29%"}, {"frequency_cm-1": 203, "symmetry": "A (∥ b)", "relative_intensity": 3, "raman_active": true, "kinetic_energy": "O 72%, Nb 28%"}, {"frequency_cm-1": 210, "symmetry": "B (⊥ b)", "relative_intensity": 25, "raman_active": true, "kinetic_energy": "O 75%, Nb 22%"}, {"frequency_cm-1": 212, "symmetry": "A (∥ b)", "relative_intensity": 0, "raman_active": true, "kinetic_energy": "O 76%, Nb 23%"}, {"frequency_cm-1": 219, "symmetry": "A (∥ b)", "relative_intensity": 2, "raman_active": true, "kinetic_energy": "O 57%, Nb 43%"}, {"frequency_cm-1": 220, "symmetry": "B (⊥ b)", "relative_intensity": 5, "raman_active": true, "kinetic_energy": "O 72%, Nb 27%"}, {"frequency_cm-1": 224, "symmetry": "B (⊥ b)", "relative_intensity": 7, "raman_active": true, "kinetic_energy": "O 80%, Nb 19%"}, {"frequency_cm-1": 227, "symmetry": "A (∥ b)", "relative_intensity": 8, "raman_active": true, "kinetic_energy": "O 83%, Nb 17%"}, {"frequency_cm-1": 228, "symmetry": "B (⊥ b)", "relative_intensity": 17, "raman_active": true, "kinetic_energy": "O 82%, Nb 17%"}, {"frequency_cm-1": 229, "symmetry": "A (∥ b)", "relative_intensity": 1, "raman_active": true, "kinetic_energy": "O 92%"}, {"frequency_cm-1": 235, "symmetry": "B (⊥ b)", "relative_intensity": 0, "raman_active": true, "kinetic_energy": "O 70%, Nb 29%"}, {"frequency_cm-1": 238, "symmetry": "B (⊥ b)", "relative_intensity": 10, "raman_active": true, "kinetic_energy": "O 82%, Nb 17%"}, {"frequency_cm-1": 240, "symmetry": "A (∥ b)", "relative_intensity": 36, "raman_active": true, "kinetic_energy": "O 74%, Nb 26%"}, {"frequency_cm-1": 244, "symmetry": "A (∥ b)", "relative_intensity": 0, "raman_active": true, "kinetic_energy": "O 79%, Nb 20%"}, {"frequency_cm-1": 247, "symmetry": "B (⊥ b)", "relative_intensity": 10, "raman_active": true, "kinetic_energy": "O 79%, Nb 21%"}, {"frequency_cm-1": 248, "symmetry": "A (∥ b)", "relative_intensity": 0, "raman_active": true, "kinetic_energy": "O 89%"}, {"frequency_cm-1": 249, "symmetry": "B (⊥ b)", "relative_intensity": 1, "raman_active": true, "kinetic_energy": "O 71%, Nb 27%"}, {"frequency_cm-1": 254, "symmetry": "A (∥ b)", "relative_intensity": 0, "raman_active": true, "kinetic_energy": "O 92%"}, {"frequency_cm-1": 255, "symmetry": "B (⊥ b)", "relative_intensity": 0, "raman_active": true, "kinetic_energy": "O 91%"}, {"frequency_cm-1": 258, "symmetry": "A (∥ b)", "relative_intensity": 0, "raman_active": true, "kinetic_energy": "O 80%, Nb 19%"}, {"frequency_cm-1": 260, "symmetry": "B (⊥ b)", "relative_intensity": 0, "raman_active": true, "kinetic_energy": "O 92%"}, {"frequency_cm-1": 261, "symmetry": "A (∥ b)", "relative_intensity": 0, "raman_active": true, "kinetic_energy": "O 90%"}, {"frequency_cm-1": 262, "symmetry": "B (⊥ b)", "relative_intensity": 0, "raman_active": true, "kinetic_energy": "O 83%, Nb 16%"}, {"frequency_cm-1": 263, "symmetry": "A (∥ b)", "relative_intensity": 0, "raman_active": true, "kinetic_energy": "O 85%"}, {"frequency_cm-1": 265, "symmetry": "A (∥ b)", "relative_intensity": 0, "raman_active": true, "kinetic_energy": "O 76%, Nb 24%"}, {"frequency_cm-1": 266, "symmetry": "B (⊥ b)", "relative_intensity": 1, "raman_active": true, "kinetic_energy": "O 86%"}, {"frequency_cm-1": 271, "symmetry": "B (⊥ b)", "relative_intensity": 11, "raman_active": true, "kinetic_energy": "O 89%"}, {"frequency_cm-1": 272, "symmetry": "A (∥ b)", "relative_intensity": 0, "raman_active": true, "kinetic_energy": "O 79%, Nb 20%"}, {"frequency_cm-1": 273, "symmetry": "A (∥ b)", "relative_intensity": 0, "raman_active": true, "kinetic_energy": "O 87%"}, {"frequency_cm-1": 274, "symmetry": "B (⊥ b)", "relative_intensity": 1, "raman_active": true, "kinetic_energy": "O 91%"}, {"frequency_cm-1": 276, "symmetry": "B (⊥ b)", "relative_intensity": 0, "raman_active": true, "kinetic_energy": "O 85%, Nb 15%"}, {"frequency_cm-1": 277, "symmetry": "A (∥ b)", "relative_intensity": 0, "raman_active": true, "kinetic_energy": "O 90%"}, {"frequency_cm-1": 281, "symmetry": "A (∥ b)", "relative_intensity": 0, "raman_active": true, "kinetic_energy": "O 95%"}, {"frequency_cm-1": 284, "symmetry": "B (⊥ b)", "relative_intensity": 1, "raman_active": true, "kinetic_energy": "O 71%, Nb 28%"}, {"frequency_cm-1": 287, "symmetry": "A (∥ b)", "relative_intensity": 0, "raman_active": true, "kinetic_energy": "O 66%, Nb 33%"}, {"frequency_cm-1": 288, "symmetry": "B (⊥ b)", "relative_intensity": 1, "raman_active": true, "kinetic_energy": "O 62%, Nb 37%"}, {"frequency_cm-1": 289, "symmetry": "A (∥ b)", "relative_intensity": 0, "raman_active": true, "kinetic_energy": "O 63%, Nb 36%"}, {"frequency_cm-1": 295, "symmetry": "B (⊥ b)", "relative_intensity": 3, "raman_active": true, "kinetic_energy": "O 70%, Nb 29%"}, {"frequency_cm-1": 298, "symmetry": "A (∥ b)", "relative_intensity": 0, "raman_active": true, "kinetic_energy": "Nb 60%, O 40%"}, {"frequency_cm-1": 301, "symmetry": "B (⊥ b)", "relative_intensity": 7, "raman_active": true, "kinetic_energy": "O 86%"}, {"frequency_cm-1": 306, "symmetry": "B (⊥ b)", "relative_intensity": 9, "raman_active": true, "kinetic_energy": "O 85%"}, {"frequency_cm-1": 312, "symmetry": "A (∥ b)", "relative_intensity": 0, "raman_active": true, "kinetic_energy": "O 64%, Nb 36%"}, {"frequency_cm-1": 319, "symmetry": "B (⊥ b)", "relative_intensity": 0, "raman_active": true, "kinetic_energy": "O 63%, Nb 37%"}, {"frequency_cm-1": 323, "symmetry": "B (⊥ b)", "relative_intensity": 0, "raman_active": true, "kinetic_energy": "O 73%, Nb 26%"}, {"frequency_cm-1": 324, "symmetry": "A (∥ b)", "relative_intensity": 0, "raman_active": true, "kinetic_energy": "O 61%, Nb 39%"}, {"frequency_cm-1": 329, "symmetry": "A (∥ b)", "relative_intensity": 0, "raman_active": true, "kinetic_energy": "O 78%, Nb 22%"}, {"frequency_cm-1": 331, "symmetry": "B (⊥ b)", "relative_intensity": 0, "raman_active": true, "kinetic_energy": "O 92%"}, {"frequency_cm-1": 339, "symmetry": "A (∥ b)", "relative_intensity": 0, "raman_active": true, "kinetic_energy": "O 93%"}, {"frequency_cm-1": 349, "symmetry": "B (⊥ b)", "relative_intensity": 0, "raman_active": true, "kinetic_energy": "O 77%, Nb 23%"}, {"frequency_cm-1": 366, "symmetry": "B (⊥ b)", "relative_intensity": 0, "raman_active": true, "kinetic_energy": "O 97%"}, {"frequency_cm-1": 368, "symmetry": "A (∥ b)", "relative_intensity": 0, "raman_active": true, "kinetic_energy": "O 74%, Nb 26%"}, {"frequency_cm-1": 373, "symmetry": "B (⊥ b)", "relative_intensity": 0, "raman_active": true, "kinetic_energy": "O 94%"}, {"frequency_cm-1": 376, "symmetry": "A (∥ b)", "relative_intensity": 0, "raman_active": true, "kinetic_energy": "O 74%, Nb 26%"}, {"frequency_cm-1": 385, "symmetry": "B (⊥ b)", "relative_intensity": 0, "raman_active": true, "kinetic_energy": "O 97%"}, {"frequency_cm-1": 394, "symmetry": "A (∥ b)", "relative_intensity": 0, "raman_active": true, "kinetic_energy": "O 88%"}, {"frequency_cm-1": 402, "symmetry": "A (∥ b)", "relative_intensity": 0, "raman_active": true, "kinetic_energy": "O 93%"}, {"frequency_cm-1": 423, "symmetry": "A (∥ b)", "relative_intensity": 0, "raman_active": true, "kinetic_energy": "O 74%, Nb 26%"}, {"frequency_cm-1": 426, "symmetry": "A (∥ b)", "relative_intensity": 0, "raman_active": true, "kinetic_energy": "O 71%, Nb 29%"}, {"frequency_cm-1": 440, "symmetry": "B (⊥ b)", "relative_intensity": 0, "raman_active": true, "kinetic_energy": "O 70%, Nb 30%"}, {"frequency_cm-1": 444, "symmetry": "A (∥ b)", "relative_intensity": 0, "raman_active": true, "kinetic_energy": "O 95%", "motion": "stretches Nb–O"}, {"frequency_cm-1": 448, "symmetry": "A (∥ b)", "relative_intensity": 0, "raman_active": true, "kinetic_energy": "O 85%"}, {"frequency_cm-1": 448, "symmetry": "B (⊥ b)", "relative_intensity": 0, "raman_active": true, "kinetic_energy": "O 86%", "motion": "stretches Nb–O"}, {"frequency_cm-1": 453, "symmetry": "B (⊥ b)", "relative_intensity": 1, "raman_active": true, "kinetic_energy": "O 91%", "motion": "stretches Nb–O"}, {"frequency_cm-1": 459, "symmetry": "B (⊥ b)", "relative_intensity": 2, "raman_active": true, "kinetic_energy": "O 88%", "motion": "stretches Nb–O"}, {"frequency_cm-1": 461, "symmetry": "B (⊥ b)", "relative_intensity": 12, "raman_active": true, "kinetic_energy": "O 75%, Nb 25%"}, {"frequency_cm-1": 462, "symmetry": "A (∥ b)", "relative_intensity": 3, "raman_active": true, "kinetic_energy": "O 78%, Nb 22%"}, {"frequency_cm-1": 466, "symmetry": "B (⊥ b)", "relative_intensity": 0, "raman_active": true, "kinetic_energy": "O 81%, Nb 19%"}, {"frequency_cm-1": 468, "symmetry": "A (∥ b)", "relative_intensity": 45, "raman_active": true, "kinetic_energy": "O 87%", "motion": "stretches Nb–O"}, {"frequency_cm-1": 468, "symmetry": "A (∥ b)", "relative_intensity": 59, "raman_active": true, "kinetic_energy": "O 92%", "motion": "stretches Nb–O"}, {"frequency_cm-1": 471, "symmetry": "A (∥ b)", "relative_intensity": 0, "raman_active": true, "kinetic_energy": "O 95%", "motion": "stretches Nb–O"}, {"frequency_cm-1": 475, "symmetry": "A (∥ b)", "relative_intensity": 4, "raman_active": true, "kinetic_energy": "O 83%, Nb 17%"}, {"frequency_cm-1": 475, "symmetry": "B (⊥ b)", "relative_intensity": 14, "raman_active": true, "kinetic_energy": "O 56%, Nb 44%"}, {"frequency_cm-1": 554, "symmetry": "B (⊥ b)", "relative_intensity": 0, "raman_active": true, "kinetic_energy": "O 95%", "motion": "stretches Nb–O"}, {"frequency_cm-1": 577, "symmetry": "A (∥ b)", "relative_intensity": 41, "raman_active": true, "kinetic_energy": "O 96%", "motion": "stretches Nb–O"}, {"frequency_cm-1": 590, "symmetry": "A (∥ b)", "relative_intensity": 0, "raman_active": true, "kinetic_energy": "O 99%", "motion": "stretches Nb–O"}, {"frequency_cm-1": 591, "symmetry": "B (⊥ b)", "relative_intensity": 0, "raman_active": true, "kinetic_energy": "O 99%", "motion": "stretches Nb–O"}, {"frequency_cm-1": 593, "symmetry": "B (⊥ b)", "relative_intensity": 2, "raman_active": true, "kinetic_energy": "O 94%", "motion": "stretches Nb–O"}, {"frequency_cm-1": 599, "symmetry": "A (∥ b)", "relative_intensity": 0, "raman_active": true, "kinetic_energy": "O 83%, Nb 17%", "motion": "stretches Nb–O"}, {"frequency_cm-1": 599, "symmetry": "B (⊥ b)", "relative_intensity": 0, "raman_active": true, "kinetic_energy": "O 99%", "motion": "stretches Nb–O"}, {"frequency_cm-1": 603, "symmetry": "A (∥ b)", "relative_intensity": 0, "raman_active": true, "kinetic_energy": "O 99%", "motion": "stretches Nb–O"}, {"frequency_cm-1": 607, "symmetry": "B (⊥ b)", "relative_intensity": 0, "raman_active": true, "kinetic_energy": "O 99%", "motion": "stretches Nb–O"}, {"frequency_cm-1": 650, "symmetry": "B (⊥ b)", "relative_intensity": 10, "raman_active": true, "kinetic_energy": "O 85%", "motion": "stretches Nb–O"}, {"frequency_cm-1": 657, "symmetry": "A (∥ b)", "relative_intensity": 0, "raman_active": true, "kinetic_energy": "O 83%, Nb 17%", "motion": "stretches Nb–O"}, {"frequency_cm-1": 675, "symmetry": "B (⊥ b)", "relative_intensity": 50, "raman_active": true, "kinetic_energy": "O 90%", "motion": "stretches Nb–O"}, {"frequency_cm-1": 699, "symmetry": "A (∥ b)", "relative_intensity": 0, "raman_active": true, "kinetic_energy": "O 85%", "motion": "stretches Nb–O"}, {"frequency_cm-1": 717, "symmetry": "B (⊥ b)", "relative_intensity": 76, "raman_active": true, "kinetic_energy": "O 92%", "motion": "stretches Nb–O"}, {"frequency_cm-1": 737, "symmetry": "B (⊥ b)", "relative_intensity": 100, "raman_active": true, "kinetic_energy": "O 94%", "motion": "stretches Nb–O"}, {"frequency_cm-1": 747, "symmetry": "A (∥ b)", "relative_intensity": 2, "raman_active": true, "kinetic_energy": "O 93%", "motion": "stretches Nb–O"}, {"frequency_cm-1": 821, "symmetry": "B (⊥ b)", "relative_intensity": 19, "raman_active": true, "kinetic_energy": "O 92%", "motion": "stretches Nb–O"}, {"frequency_cm-1": 841, "symmetry": "B (⊥ b)", "relative_intensity": 8, "raman_active": true, "kinetic_energy": "O 90%", "motion": "stretches W–O and Nb–O"}, {"frequency_cm-1": 863, "symmetry": "A (∥ b)", "relative_intensity": 2, "raman_active": true, "kinetic_energy": "O 93%", "motion": "stretches Nb–O"}, {"frequency_cm-1": 902, "symmetry": "A (∥ b)", "relative_intensity": 0, "raman_active": true, "kinetic_energy": "O 96%", "motion": "stretches Nb–O"}, {"frequency_cm-1": 915, "symmetry": "B (⊥ b)", "relative_intensity": 1, "raman_active": true, "kinetic_energy": "O 95%", "motion": "stretches Nb–O"}, {"frequency_cm-1": 982, "symmetry": "A (∥ b)", "relative_intensity": 0, "raman_active": true, "kinetic_energy": "O 95%", "motion": "stretches Nb–O"}, {"frequency_cm-1": 983, "symmetry": "A (∥ b)", "relative_intensity": 0, "raman_active": true, "kinetic_energy": "O 96%", "motion": "stretches Nb–O and W–O"}, {"frequency_cm-1": 986, "symmetry": "B (⊥ b)", "relative_intensity": 0, "raman_active": true, "kinetic_energy": "O 92%", "motion": "stretches Nb–O"}, {"frequency_cm-1": 990, "symmetry": "B (⊥ b)", "relative_intensity": 0, "raman_active": true, "kinetic_energy": "O 93%", "motion": "stretches Nb–O"}, {"frequency_cm-1": 991, "symmetry": "A (∥ b)", "relative_intensity": 0, "raman_active": true, "kinetic_energy": "O 92%", "motion": "stretches Nb–O"}, {"frequency_cm-1": 997, "symmetry": "A (∥ b)", "relative_intensity": 0, "raman_active": true, "kinetic_energy": "O 93%", "motion": "stretches Nb–O"}, {"frequency_cm-1": 1008, "symmetry": "B (⊥ b)", "relative_intensity": 0, "raman_active": true, "kinetic_energy": "O 93%", "motion": "stretches Nb–O"}]}, "structure": {"cell": {"a": 22.432, "b": 3.822, "c": 17.837, "beta": 123.4}, "sites": [["Nb", "4c", 0.035, 0.0085, 0.2867], ["Nb", "4c", 0.0828, -0.0323, 0.619], ["Nb", "4c", 0.1311, 0.5122, 0.2324], ["Nb", "4c", 0.1333, 0.9962, 0.9543], ["Nb", "4c", 0.2011, 0.0061, 0.5262], ["Nb", "4c", 0.248, 0.5003, 0.1375], ["W", "2a", 0, 0.2537, 0], ["O", "2b", 0, -0.0071, 0.5], ["O", "4c", 0.0241, 0.0035, 0.6735], ["O", "4c", 0.0338, 0.5079, 0.0986], ["O", "4c", 0.0496, 0.0037, 0.8442], ["O", "4c", 0.0496, 0.5077, 0.2708], ["O", "4c", 0.072, 1.0018, 0.0137], ["O", "4c", 0.0903, 0.494, 0.6313], ["O", "4c", 0.1055, 0.0087, 0.2316], ["O", "4c", 0.1223, 0.007, 0.4038], ["O", "4c", 0.1479, 0.0019, 0.5749], ["O", "4c", 0.1494, 0.5006, 0.9908], ["O", "4c", 0.1748, -0.0022, 0.7504], ["O", "4c", 0.1793, 0.5054, 0.1763], ["O", "4c", 0.1969, 0.0029, 0.9189], ["O", "4c", 0.2067, 0.5074, 0.349], ["O", "4c", 0.2218, 0.5063, 0.5195], ["O", "4c", 0.2243, 1.0013, 0.1029]], "relaxed_in": "r²SCAN", "starting_structure": "a calculated one from the Materials Project"}, "ground_state": {"method": "r²SCAN", "program": "dft", "energy_above_hull_meV_per_atom": 0, "magnetic_order": "none"}, "notes_on_the_results": {"notes": ["The Born charges, as means over directions and each element's atoms, are 7.64 for Nb, 4.86 for W and −2.93 for O. A line's dipole needn't follow from the mean Born charges, since their principal values run from 6.48 to 9.29 for Nb and from −7.21 to −0.79 for O."]}, "run_times": {"this_property": ["r²SCAN DFPT Γ-point phonons, permittivity and Born charges with their ground state (46 atoms, 40 k-points, further k-points of its own for the field's response): 12 min on 16 vCPUs (AMD EPYC)."]}}